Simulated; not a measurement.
{"formula": "In2S3", "space_group": "R-3c", "property": "point defect", "of": {"defect": "In on S's site"}, "method": {"name": "r²SCAN supercell at one k-point, searched from several starting structures in PBEsol, corrected for its size, and set against HSE06's band edges", "program": "VASP 6.6.1, with our DFT code for the band edges and the permittivity, and pydefect 0.10.1 for the correction", "known_error": "This sort of defect wasn't checked systematically, but donors' levels deeper than 0.1 eV were 0.4 eV from measured ones on average, and anion vacancies' 0.6 eV; formation energies were 0.5 eV off for Schottky and Frenkel pairs, nearly all in halides, and a like calculation of neutral oxygen vacancies was 0.8 eV off."}, "notes": ["Charges from +3 to −3 were calculated, in a supercell of 50 atoms whose images lie 9.6 Å apart. There, at one mean-value k-point, away from Γ, VASP relaxed 22 defect structures with PBEsol, and then, with r²SCAN, the best at each charge that the defect held. A relaxation stops, often at its first step in the second functional, once it is predicted to gain under 4 meV more in the first or 8 meV in the second, and that gain is counted. One that runs out of steps may have up to 50 meV left. The size correction (after Kumagai and Oba) uses a static permittivity of 17 to 22 by axis.", "The remaining notes are on the crystal's structure and ground state.", "The measured crystal that matches it was made under high pressure, and may be only metastable at normal pressure.", "A real form can lie above another if it is made at high pressure or temperature. DFT can also misrank two forms, as r²SCAN puts rutile above anatase, and hcp Co above bcc."], "caution": "Some of these results are doubtful; see the notes after them.", "values": {"host_band_gap_eV": 1.39, "stable_charges": null, "transition_levels": [{"charges": "+3/+2", "above_valence_band_eV": null, "below_conduction_band_eV": null}], "formation_energy_with_fermi_level_at_valence_band_top_eV": {"+3": -2.19, "+2": null}, "formation_energy_with_fermi_level_in_mid_gap_eV": null, "growth_for_these_energies": {"favours_the_defect": "most", "chemical_potentials_from_elements_at_0_K_eV": {"In": -0.66, "S": -0.81}, "in_equilibrium_with": ["solid In₁₁S₁₆ from the Materials Project"]}, "opposite_growth": {"chemical_potentials_from_elements_at_0_K_eV": {"In": -1.86, "S": 0.0}, "in_equilibrium_with": ["elemental S"], "adds_to_formation_energy_eV": 2.01}}, "structure": {"cell": {"a": 6.6, "c": 17.729}, "sites": [["In", "12c", 0, 0, 0.1456], ["S", "18e", 0.2996, 0, 0.25]], "relaxed_in": "r²SCAN", "starting_structure": "a measured one from the Crystallography Open Database"}, "ground_state": {"method": "r²SCAN", "program": "our DFT code", "energy_above_hull_meV_per_atom": 21, "magnetic_order": "none"}, "notes_on_the_results": {"notes": ["Aligned by the mean electrostatic potential, HSE06's valence-band top lies 0.36 eV below r²SCAN's, and its conduction-band bottom 0.02 eV above r²SCAN's, whose gap is 1.01 eV with the supercell's settings. Unless it is said below, a deep level stays put while those edges move, so its depth changes by that edge's shift.", "The level (+3/+2) isn't settled: at a charge of +2, the search for a trapped electron found only one that has at most a quarter of its orbital on any one atom, and whose depth this method can't give. It isn't known whether the defect can turn negative.", "At a charge of +3, it has 3 S at 2.65 to 3.14 Å and 2 In at 2.87 to 3.16 Å, where S had 4 In at 2.57 to 2.71 Å (of which 2 In are now 3.31 to 4.34 Å away), and lies 1.6 Å off the site.", "At a charge of +1 it or the atoms near it can rearrange, but the best such structure that was found misses being stable by 0.37 eV where it comes nearest: it has 2 S at 2.63 to 2.71 Å and 2 In at 2.73 Å, where S had 4 In at 2.57 to 2.71 Å (of which 2 In are now 3.31 to 4.24 Å away), and lies 1.4 Å off the site.", "These further numbers aren't settled. A state at a charge of +2 isn't counted, since a carrier might trap itself more deeply. If it is counted, then by r²SCAN's own states, at +3, +2, +1, 0, −1, −2 and −3, (+3/+2) lies 0.13 eV inside the conduction band, (+2/+1) lies 0.18 eV inside the conduction band and (+1/0) lies 0.71 eV inside the conduction band. At a charge of +2 the search for a trapped electron found one that is bound by 0.07 eV, but only 19% of it lies on its leading atom. The distortion that traps the electron costs 0.54 eV, so that its light would peak at 0.78 eV.", "A separate search, for the crystal's doping limits, found this defect lower, with a formation energy at the valence-band top of −4.18 eV at a charge of +5 and −2.91 eV at +4. So which charges are stable isn't settled, nor is any level or energy that this undercuts. Whether a charge more negative than +2 is stable isn't known, since that turns on an energy that this method can't give.", "These numbers aren't settled, and are only for information. The charges that came out stable are +3, +2, +1 and 0. With the Fermi level at the valence-band top, the formation energy came out at −0.84 eV or less at a charge of +2, 0.54 eV or less at +1, 1.93 eV or less at 0, 4.94 eV at −1, 7.63 eV at −2 and 10.16 eV at −3. A bound isn't a run's energy, but that of the next charge with a weakly bound carrier added. In mid-gap the formation energy came out at −0.10 eV.", "With the Fermi level less than 0.73 eV above the valence-band top its energy is below zero, so it would form until it had pushed the Fermi level back.", "No charge more positive than +3 was calculated, though it may reach one, so a level may be missing, and the formation energy too high. Only the nearest neighbours are listed, so longer bonds may be left out.", "The remaining notes are on the crystal's structure and ground state.", "The crystal lies 21 meV per atom above another structure of this formula, a measured one (COD 4000813) in space group I4_1/amd.", "At its size, the gap in r²SCAN is typically 20 to 40% too narrow, by our tests, and can be under half the real one."]}, "run_times": {"this_property": ["Our DFT code, r²SCAN single point (10 atoms, 50 k-points): 3 s on 4 vCPUs (AMD EPYC 9R45).", "Our DFT code, HSE06 single point with band energies (10 atoms, 4×4×4 k-mesh, bands at 2 k-points): 26 s on 16 vCPUs (AMD EPYC).", "Our DFT code, r²SCAN single point with band energies (10 atoms, 108 k-points, bands at 4 k-points): 4 s on 4 vCPUs (AMD EPYC 9R45).", "Our DFT code, r²SCAN DFPT Γ-point phonons, permittivity and Born charges with their ground state (10 atoms, 100 k-points, 8×8×8 k-mesh for the density and further k-points of its own for the field's response): 2.5 min on 4 vCPUs (Intel Xeon 6975P-C).", "pydefect, finite-size charge corrections, 28 runs: 1 to 3 s each on 4 vCPUs, summing to 58 s.", "Its runs, timed or not, include those on the perfect crystal, and any on an element, but not those behind its hull of competing phases."]}}